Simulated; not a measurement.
{"material": "amorphous Sb₃₂Ge₂₅Ga₁₃S₃₀", "nominal_atomic_percent": {"Ga": 13.0, "Ge": 25.0, "S": 30.0, "Sb": 32.0}, "how_its_cells_were_made": "A learned potential (a NEP) cooled 6 melts of about 100 atoms (starting temperature 1200 K) at 0.7 K/ps, under 0.3 GPa, and another, PET-MAD, annealed them. VASP, in r²SCAN+rVV10 without spin, then relaxed each glass's atoms and volume at 0 K. The melts were cooled under a load, which was chosen to bring six trial glasses near their measured densities. So fast a quench leaves more disorder than a real glass has, and the composition may really crystallise or unmix.", "cell": "Number 6 of 6. One cell's values scatter about the glass's.", "atoms_in_the_cell": {"Ga": 13, "Ge": 26, "S": 31, "Sb": 33}, "structure": {"method": "A learned potential's quench, last relaxed in r²SCAN+rVV10 by our DFT code.", "cubic_cell_side_angstrom": 13.932, "positions_angstrom": {"Ga": [[6.41, 9.81, 3.05], [12.95, 8.8, 13.28], [13.29, 6.27, 5.37], [2.26, 7.6, 7.17], [7.79, 8.1, 0.4], [5.71, 6.14, 7.38], [6.75, 10.33, 11.55], [9.49, 8.94, 4.68], [12.26, 10.4, 10.31], [2.83, 4.14, 6.34], [7.83, 7.82, 9.96], [10.59, 7.55, 1.7], [10.99, 7.74, 8.09]], "Ge": [[2.85, 4.02, 1.07], [2.34, 1.53, 0.95], [6.3, 9.86, 7.78], [3.76, 5.48, 4.49], [13.16, 1.38, 9.9], [0.89, 9.26, 2.57], [4.4, 0.21, 1.63], [8.27, 3.89, 6.64], [11.91, 0.78, 2.58], [4.7, 12.2, 5.57], [13.88, 12.31, 0.31], [2.77, 10.98, 2.64], [13.78, 8.67, 4.81], [0.39, 0.17, 1.99], [6.27, 13.41, 9.98], [8.49, 13.31, 11.29], [12.62, 13.09, 8.99], [1.67, 1.49, 9.92], [1.78, 5.24, 2.94], [10.16, 13.81, 0.99], [4.95, 11.5, 9.13], [9.39, 11.6, 1.99], [6.52, 1.52, 1.4], [0.36, 7.49, 10.13], [0.98, 7.04, 1.47], [12.08, 10.47, 5.6]], "S": [[7.78, 6.07, 6.35], [9.09, 6.27, 0.63], [11.55, 6.01, 6.82], [13.19, 10.28, 1.27], [10.86, 7.34, 3.87], [10.28, 11.06, 4.14], [7.34, 8.58, 4.65], [10.76, 11.95, 9.49], [12.95, 8.84, 8.72], [6.95, 11.72, 6.2], [1.49, 9.44, 6.11], [7.72, 11.87, 12.9], [7.95, 10.1, 9.48], [5.77, 7.1, 9.39], [1.09, 5.67, 6.95], [11.24, 9.38, 12.01], [0.15, 11.79, 10.14], [4.69, 4.12, 7.65], [7.07, 8.15, 12.17], [4.54, 10.49, 11.1], [10.26, 9.55, 6.83], [1.71, 2.18, 6.56], [0.91, 8.63, 12.08], [12.68, 6.91, 0.65], [9.59, 9.54, 0.93], [2.46, 7.84, 9.4], [5.79, 8.45, 1.36], [4.23, 7.3, 5.94], [7.26, 11.85, 2.56], [4.36, 10.29, 4.2], [9.69, 6.68, 9.58]], "Sb": [[8.22, 1.4, 3.44], [0.53, 4.26, 12.64], [9.51, 3.97, 3.28], [12.45, 3.74, 8.75], [2.04, 11.7, 12.7], [6.7, 1.05, 7.89], [13.04, 12.94, 6.38], [12.79, 1.25, 12.54], [11.94, 3.34, 1.89], [10.23, 2.15, 9.74], [1.55, 12.86, 4.05], [10.78, 3.27, 5.82], [10.74, 0.4, 5.22], [7.74, 3.39, 9.19], [12.47, 5.58, 11.05], [6.33, 2.83, 5.08], [4.86, 3.26, 10.87], [13.7, 3.94, 4.12], [4.33, 11.67, 0.58], [5.49, 3.97, 1.35], [3.92, 0.5, 4.25], [2.24, 0.56, 12.35], [5.09, 0.68, 12.07], [2.14, 4.09, 10.29], [8.79, 13.08, 7.25], [3.39, 0.97, 7.96], [10.58, 3.1, 12.49], [7.93, 1.74, 12.98], [2.83, 12.11, 7.6], [11.56, 12.67, 12.94], [2.48, 6.22, 13.32], [6.68, 4.48, 12.71], [6.39, 5.44, 3.68]]}}, "density": {"method": "The volume that VASP's r²SCAN+rVV10 gave after the learned potential's quench.", "known_error": "It was about 4% under the measured density in 32 chalcogenide glasses and films.", "g_per_cm3": 4.79}, "thermal_conductivity": {"method": "Calculated by the harmonic theory of Allen and Feldman, in r²SCAN+rVV10 without spin, by our plane-wave PAW DFT code. That relaxed the cell's atoms again at its volume, to 0.003 eV/Å, and found its force constants by perturbation theory, at 420 eV and Γ. They were interpolated to 4×4×4 wavevectors. The long-ranged forces of the Born charges are left out in this cell, where the filled and empty levels at that k-point, which may be a defect's, lie within 0.5 eV, and the levels there are smeared by 0.05 eV. A mode's diffusivity sums its couplings to the others by the heat flux, and we gave that sum's delta function a Gaussian's standard deviation of 0.46 meV, which is four spacings of the lower half of the modes. The modes have Bose–Einstein statistics, and the structure is frozen at every temperature. Anharmonicity, the long free paths of sound waves, any electrons' heat and a film's interfaces are left out.", "known_error": "It usually reads low, and it failed its check on changes. For about 35 chalcogenide glasses and films at room temperature, it gave a median of about 0.75 of the measured value, and 0.6 to 1.15 for eight in ten. Most bulk selenides read about 0.7, as did Ge₂Sb₂Te₅, the best-measured film, while one laboratory's films and two Te-rich glasses mostly read high. It followed the changes among bulk Ge–Ga–Se glasses, but among like tellurides it did worse than assuming none. Other temperatures are unchecked, and many such glasses soften or crystallise below 600 K.", "at_300_k_w_per_m_k": 0.194, "along_x_y_and_z_at_300_k_w_per_m_k": [0.201, 0.17, 0.212], "by_temperature_w_per_m_k": {"100 K": 0.17, "150 K": 0.184, "200 K": 0.189, "250 K": 0.193, "300 K": 0.194, "400 K": 0.196, "500 K": 0.197, "600 K": 0.197}}, "run_times": ["r²SCAN+rVV10 relaxation, perturbation theory and Allen–Feldman sums in our DFT code (103 atoms): 2,498 s on 16 vCPUs (AMD EPYC)."]}